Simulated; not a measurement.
{"material": "amorphous B₂Hf₂O₇ on InP", "family": "amorphous insulators on silicon, germanium and other cubic channels", "design": {"channel": "InP", "host": "Hf", "guest": "B", "share": 0.5, "nitrogen": 0}, "what": "one cell of amorphous B₂Hf₂O₇", "formula": "Hf20B20O70", "method": "Quenched from the melt with the learned potential PET-MAD, which also gave the vibrations, and relaxed with its cell in r²SCAN (our DFT code). The gap with vibrations is from one snapshot, so its difference from the gap at rest is noisy. A gap is at Γ. It passes over one filled level for every 20 anions, and up to as many empty ones that are spread over fewer than ten atoms. The optical permittivity is from r²SCAN in VASP.", "check_against_measurements": {"summary": "This method failed its check, against internal photoemission from one group on 12 channels and photoemission from seven groups on silicon. Between channels, a change in the insulator's conduction edge over the channel's valence edge was 0.68 eV off (root mean square), where 0.5 was allowed and predicting no change gives 0.70. A change of insulator was 0.69 eV off for electrons, against 0.64, and 0.87 for holes, against 0.92. Without silica, both were about twice as far off as predicting no change. Against internal photoemission, the conduction edges of insulators other than silica lay 0.5 eV too low on silicon, on average, and 0.5 eV too high on germanium. Barriers for holes were 0.7 eV too high on average, and Al₂O₃'s and HfO₂'s on silicon 0.9 to 2.3 eV too high. Nine of the alloy channels weren't compared, SiGe among them. The channel's gap, which the barrier for electrons subtracts, is unchecked, as are the density, the permittivity and the bonds.", "properties": {}}, "caveats": ["By our own rule, a cell is partly crystallised if its cations' strongest Bragg peak is over half a perfect crystal's. Glassy ones have 0.15 to 0.4 of it, and some lie between.", "The hybrid's gaps of these glasses can miss those of real films by about 2 eV either way. Silica's is 9.9 eV against a measured 8.9 (Afanas'ev and Stesmans, 2000)."], "quench_ps": 14.1, "partly_crystallised": false, "density_g_cm3": 5.694, "optical_permittivity_zz": 3.015, "gap_ev": {"r2scan": 5.216, "hse06": 6.394, "dielectric_dependent_pbe0": 7.987, "dielectric_dependent_pbe0_with_vibrations": 7.64}, "cations": {"B": {"anions_around": 3.0, "median_bond_angstrom": 1.369}, "Hf": {"anions_around": 6.2, "median_bond_angstrom": 2.109}}, "largest_force_left_ev_angstrom": 0.035, "structure_from_learned_potential": {"lattice_angstrom": [[11.283, 0.0, 0.0], [0.0, 11.283, 0.0], [0.0, 0.0, 11.283]], "sites_fractional": [["O", 0.5922, 0.6014, 0.819], ["O", 0.7227, 0.6955, 0.0742], ["O", 0.7639, 0.4942, 0.1835], ["O", 0.5925, 0.0402, 0.9924], ["O", 0.3727, 0.0078, 0.5981], ["B", 0.6567, 0.0112, 0.8962], ["O", 0.9506, 0.7297, 0.0239], ["O", 0.1783, 0.912, 0.0617], ["O", 0.1476, 0.9415, 0.8008], ["Hf", 0.3487, 0.8251, 0.9952], ["O", 0.8118, 0.1146, 0.241], ["B", 0.7786, 0.9747, 0.4805], ["O", 0.4893, 0.7708, 0.098], ["O", 0.8227, 0.8198, 0.6721], ["B", 0.8434, 0.325, 0.4106], ["O", 0.2803, 0.7592, 0.6522], ["B", 0.8635, 0.1176, 0.3486], ["Hf", 0.6848, 0.7605, 0.758], ["B", 0.9246, 0.743, 0.9048], ["Hf", 0.2551, 0.6291, 0.5454], ["B", 0.7093, 0.7817, 0.3864], ["O", 0.9621, 0.2245, 0.7622], ["O", 0.7486, 0.309, 0.6602], ["B", 0.2067, 0.8181, 0.3378], ["O", 0.13, 0.3929, 0.2819], ["O", 0.6819, 0.226, 0.1238], ["O", 0.1457, 0.2022, 0.6485], ["O", 0.5786, 0.4796, 0.5939], ["O", 0.1228, 0.0144, 0.4974], ["O", 0.8692, 0.012, 0.4071], ["O", 0.8831, 0.4274, 0.4586], ["B", 0.483, 0.6321, 0.8706], ["O", 0.2709, 0.6935, 0.1087], ["O", 0.4233, 0.5745, 0.4779], ["O", 0.304, 0.8951, 0.3229], ["O", 0.3669, 0.4735, 0.2972], ["Hf", 0.2536, 0.2741, 0.9577], ["Hf", 0.6827, 0.4373, 0.7631], ["Hf", 0.1059, 0.7534, 0.1085], ["O", 0.5386, 0.0279, 0.2566], ["Hf", 0.2486, 0.3709, 0.6698], ["O", 0.5503, 0.4985, 0.124], ["O", 0.7393, 0.6615, 0.3878], ["O", 0.1125, 0.8504, 0.2657], ["O", 0.9658, 0.6686, 0.6266], ["Hf", 0.2652, 0.119, 0.5189], ["O", 0.9937, 0.8111, 0.8332], ["B", 0.0379, 0.1666, 0.6869], ["Hf", 0.6382, 0.6412, 0.2068], ["O", 0.1584, 0.3778, 0.8339], ["O", 0.9912, 0.4965, 0.007], ["O", 0.2894, 0.176, 0.1223], ["O", 0.2856, 0.4029, 0.0928], ["Hf", 0.4071, 0.8647, 0.6962], ["B", 0.465, 0.5157, 0.5813], ["O", 0.6377, 0.8094, 0.2931], ["Hf", 0.8003, 0.1477, 0.6929], ["Hf", 0.9863, 0.3838, 0.877], ["B", 0.0972, 0.4953, 0.2494], ["O", 0.2611, 0.1466, 0.3406], ["O", 0.0704, 0.599, 0.218], ["O", 0.3769, 0.5118, 0.6626], ["Hf", 0.7221, 0.5037, 0.4751], ["Hf", 0.47, 0.8709, 0.2459], ["O", 0.4445, 0.7486, 0.8535], ["Hf", 0.2998, 0.3065, 0.2557], ["O", 0.2237, 0.118, 0.8822], ["O", 0.6561, 0.897, 0.8557], ["O", 0.0721, 0.2597, 0.0078], ["Hf", 0.3808, 0.5512, 0.1158], ["B", 0.0086, 0.1901, 0.0838], ["O", 0.1811, 0.7597, 0.9138], ["O", 0.5763, 0.4977, 0.3536], ["B", 0.4541, 0.5503, 0.3521], ["O", 0.9545, 0.488, 0.7366], ["O", 0.5557, 0.7937, 0.643], ["O", 0.4447, 0.2444, 0.9756], ["B", 0.9277, 0.7856, 0.6279], ["B", 0.2398, 0.008, 0.8479], ["Hf", 0.497, 0.1221, 0.1129], ["B", 0.7941, 0.1818, 0.1427], ["B", 0.1127, 0.8349, 0.8493], ["B", 0.4649, 0.2915, 0.8656], ["O", 0.7801, 0.566, 0.6447], ["O", 0.1588, 0.4936, 0.5835], ["O", 0.7233, 0.3332, 0.3778], ["O", 0.3617, 0.3042, 0.8028], ["B", 0.905, 0.5729, 0.6714], ["O", 0.0036, 0.8628, 0.5723], ["O", 0.9038, 0.2204, 0.4024], ["Hf", 0.2093, 0.0266, 0.1959], ["O", 0.417, 0.5616, 0.9406], ["O", 0.4768, 0.2725, 0.2305], ["O", 0.8294, 0.6801, 0.8655], ["O", 0.3498, 0.9506, 0.8554], ["B", 0.0344, 0.9781, 0.5661], ["O", 0.7227, 0.094, 0.8345], ["O", 0.2102, 0.7196, 0.4033], ["O", 0.0564, 0.1119, 0.1612], ["O", 0.7907, 0.4332, 0.9045], ["Hf", 0.8295, 0.5621, 0.025], ["O", 0.5686, 0.3288, 0.8258], ["O", 0.8859, 0.2098, 0.0697], ["Hf", 0.6295, 0.3686, 0.2218], ["O", 0.4571, 0.6563, 0.2802], ["O", 0.3806, 0.9701, 0.1115], ["O", 0.3225, 0.2857, 0.5342], ["O", 0.7425, 0.86, 0.4673], ["O", 0.9781, 0.0657, 0.6415], ["O", 0.7357, 0.0476, 0.5649]]}, "structure_after_r2scan": {"lattice_angstrom": [[11.486, 0.113, -0.023], [0.113, 10.974, -0.019], [-0.023, -0.019, 11.351]], "sites_fractional": [["O", 0.5938, 0.5993, 0.825], ["O", 0.7229, 0.7021, 0.0854], ["O", 0.7658, 0.49, 0.1853], ["O", 0.5823, 0.0346, 0.9777], ["O", 0.3844, 0.0177, 0.6012], ["B", 0.6388, 0.0096, 0.8769], ["O", 0.945, 0.7408, 0.0252], ["O", 0.1738, 0.9138, 0.0595], ["O", 0.1382, 0.9479, 0.8065], ["Hf", 0.3379, 0.8172, 0.9883], ["O", 0.8213, 0.1072, 0.2279], ["B", 0.784, 0.9784, 0.4753], ["O", 0.4768, 0.7518, 0.0931], ["O", 0.8199, 0.8305, 0.674], ["B", 0.8455, 0.3203, 0.4085], ["O", 0.2942, 0.778, 0.6511], ["B", 0.8705, 0.1124, 0.3355], ["Hf", 0.6826, 0.7551, 0.7444], ["B", 0.9173, 0.7525, 0.9071], ["Hf", 0.2652, 0.6402, 0.5527], ["B", 0.7044, 0.7818, 0.3902], ["O", 0.9687, 0.2202, 0.7699], ["O", 0.7537, 0.3032, 0.669], ["B", 0.2099, 0.8165, 0.3366], ["O", 0.1379, 0.3974, 0.2892], ["O", 0.6919, 0.2252, 0.1143], ["O", 0.1479, 0.2053, 0.6514], ["O", 0.5786, 0.4724, 0.5985], ["O", 0.1335, 0.0056, 0.5046], ["O", 0.872, 0.0067, 0.3986], ["O", 0.8776, 0.4218, 0.4672], ["B", 0.4832, 0.6264, 0.8724], ["O", 0.2626, 0.6887, 0.107], ["O", 0.4275, 0.5739, 0.4808], ["O", 0.3069, 0.8914, 0.3196], ["O", 0.3728, 0.4729, 0.3006], ["Hf", 0.2553, 0.2827, 0.96], ["Hf", 0.6844, 0.4332, 0.7712], ["Hf", 0.1011, 0.7539, 0.1081], ["O", 0.5372, 0.0212, 0.2442], ["Hf", 0.2483, 0.3776, 0.6745], ["O", 0.5554, 0.4941, 0.1289], ["O", 0.736, 0.658, 0.3951], ["O", 0.117, 0.8527, 0.2655], ["O", 0.9548, 0.6677, 0.6291], ["Hf", 0.2679, 0.1207, 0.5203], ["O", 0.9871, 0.8159, 0.8336], ["B", 0.0431, 0.1678, 0.6891], ["Hf", 0.6435, 0.6348, 0.213], ["O", 0.1569, 0.3867, 0.8369], ["O", 0.9902, 0.5052, 0.0069], ["O", 0.2922, 0.1748, 0.1213], ["O", 0.2882, 0.408, 0.0979], ["Hf", 0.4276, 0.8727, 0.6999], ["B", 0.4679, 0.5153, 0.5851], ["O", 0.6324, 0.8082, 0.2979], ["Hf", 0.8104, 0.1393, 0.6984], ["Hf", 0.9884, 0.3849, 0.8804], ["B", 0.0978, 0.4999, 0.2562], ["O", 0.2636, 0.1457, 0.3413], ["O", 0.0609, 0.603, 0.2225], ["O", 0.3809, 0.5161, 0.6654], ["Hf", 0.716, 0.497, 0.4805], ["Hf", 0.4663, 0.8613, 0.24], ["O", 0.4367, 0.7413, 0.85], ["Hf", 0.3051, 0.3079, 0.2566], ["O", 0.2253, 0.1248, 0.8819], ["O", 0.6058, 0.9089, 0.8089], ["O", 0.0781, 0.2664, 0.0122], ["Hf", 0.3891, 0.5565, 0.1201], ["B", 0.0142, 0.1943, 0.0842], ["O", 0.1719, 0.7565, 0.9121], ["O", 0.5771, 0.4901, 0.358], ["B", 0.4581, 0.5479, 0.3571], ["O", 0.9437, 0.4834, 0.738], ["O", 0.5549, 0.7679, 0.6299], ["O", 0.4435, 0.2496, 0.9763], ["B", 0.9226, 0.7892, 0.6293], ["B", 0.234, 0.0101, 0.8478], ["Hf", 0.4886, 0.1142, 0.1039], ["B", 0.8026, 0.1799, 0.1323], ["B", 0.1043, 0.8376, 0.8504], ["B", 0.464, 0.2967, 0.8671], ["O", 0.7712, 0.5713, 0.6517], ["O", 0.1628, 0.512, 0.5984], ["O", 0.7267, 0.3257, 0.3771], ["O", 0.3619, 0.3132, 0.8056], ["B", 0.8958, 0.5725, 0.6743], ["O", 0.0007, 0.861, 0.5718], ["O", 0.9116, 0.2188, 0.3856], ["Hf", 0.2108, 0.0264, 0.1954], ["O", 0.4222, 0.5537, 0.9443], ["O", 0.4798, 0.2662, 0.2256], ["O", 0.8202, 0.6923, 0.871], ["O", 0.3403, 0.9471, 0.8532], ["B", 0.0403, 0.9757, 0.5665], ["O", 0.7282, 0.0781, 0.834], ["O", 0.2139, 0.7172, 0.404], ["O", 0.0604, 0.1178, 0.1656], ["O", 0.7916, 0.4343, 0.9108], ["Hf", 0.8292, 0.5668, 0.0294], ["O", 0.5684, 0.3252, 0.8272], ["O", 0.894, 0.2116, 0.0624], ["Hf", 0.6313, 0.3572, 0.2223], ["O", 0.4619, 0.6568, 0.2847], ["O", 0.3769, 0.9613, 0.1059], ["O", 0.3175, 0.2926, 0.5351], ["O", 0.7394, 0.8646, 0.4671], ["O", 0.984, 0.0689, 0.6365], ["O", 0.7476, 0.0579, 0.5589]]}, "run_times": ["r²SCAN and HSE06 on the channel's crystal in our DFT code (8 atoms): 28 s on 16 vCPUs (AMD EPYC).", "melt, quench and vibrations of the glass with PET-MAD, 6 runs (110 atoms): 899 to 1,088 s each on 4 vCPUs (Intel Xeon).", "r²SCAN relaxation of the glass in our DFT code, 6 runs (110 atoms): 247 to 1,365 s each on 16 vCPUs (AMD EPYC, Intel Xeon).", "levels of the glass in our DFT code, once with HSE06 and twice with dielectric-dependent PBE0, 6 runs (110 atoms): 320 to 625 s each on 16 vCPUs (AMD EPYC, Intel Xeon).", "melt and quench of the insulator on the channel with PET-MAD, 10 runs (254 atoms): 606 to 1,537 s each on 16 vCPUs (AMD EPYC, Intel Xeon).", "r²SCAN relaxation of the stack in our DFT code, 10 runs (254 atoms): 384 to 1,019 s each on 16 vCPUs (Intel Xeon)."]}